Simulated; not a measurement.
{"formula": "Sc4ZnGeC2", "space_group": "P-6m2", "property": "magnetic moments under pressure", "method": {"name": "r²SCAN, from cells of slightly less and more volume with the shape and atoms relaxed, at 0 K", "program": "dft", "known_error": "In our tests of r²SCAN on three strongly magnetic metals, the net moment's fall with pressure was within 12% of the measured one in two of them, but three times too small in YFe₂, and in 29 crystals whose d ln m/d ln V was 1 or more, another meta-GGA found no magnetic order in half, and typically differed by a factor of two in the rest."}, "notes": ["The remaining notes are on the crystal's structure and ground state.", "r²SCAN can give a metal moments that are too large, or that the real one lacks, and can choose the wrong order."], "caution": "Some of these results are doubtful; see the notes after them.", "structure": {"cell": {"a": 3.334, "c": 14.004}, "sites": [["Sc", "2g", 0, 0, 0.3428], ["Sc", "2h", "1/3", "2/3", 0.1673], ["Zn", "1a", 0, 0, 0], ["Ge", "1d", "1/3", "2/3", 0.5], ["C", "2i", "2/3", "1/3", 0.2526]], "relaxed_in": "r²SCAN", "starting_structure": "a calculated one from the Open Quantum Materials Database"}, "values": {"log_moment_slope_with_log_volume": null, "hydrostatic_bulk_modulus_GPa": 92.9}, "ground_state": {"method": "r²SCAN", "program": "dft", "energy_above_hull_meV_per_atom": 109, "magnetic_order": "ferromagnetic", "kind_of_order_is_decided_in_this_method": false}, "notes_on_the_results": {"notes": ["With 2% less and more volume (steps of 0.02 in ln V), and the shape and atoms relaxed, in the same magnetic order, the pressure changes by +1.96 and −1.76 GPa, which is a bulk modulus of 92.9 GPa. Each 1% of volume changes a by 0.30% and c by 0.40%.", "The integral of the spin density's size, which is 0.15 μB per atom, changes by +0.49% when squeezed and by −1.09% when stretched. Those make no single slope, as where the spin state changes. The squeezed side alone gives a d ln m/d ln V of −0.25 and the stretched side −0.55, and neither counts as a result.", "The remaining notes are on the crystal's structure and ground state.", "The magnetic order is undecided, since the lowest states are too close to rank with confidence."]}, "run_times": {"this_property": ["r²SCAN relaxation in a fixed cell, 7 runs (8 atoms, 900 k-points, spin-polarised): from 39 s (2 steps) to 68 s (4 steps) on 16 vCPUs (Intel Xeon), summing to 5.9 min."]}}